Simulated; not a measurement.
{"formula": "CoMn3O8", "space_group": "R-3m", "property": "magnetic ordering temperature, exchange couplings and magnons", "method": {"name": "r²SCAN+U+rVV10 (U = 2.3 eV on Co and 1.7 eV on Mn) fit to collinear orders' energies, with a classical Monte Carlo", "program": "The DFT code and UppASD 6.0.2", "known_error": "On oxides and fluorides with a U it was mostly too low, and came within a quarter of the measured ordering temperature for 7 of 9 in our first test but only 1 of 11 in a second, where it gave 0.1 to 2 times the measured one, and it was far too high for a ferromagnetic iodide."}, "notes": ["These values belong to the calculated collinear order, which may well not be the real one, and another order would have others.", "The Curie–Weiss temperature is much rougher than an ordering temperature, and can have the wrong sign where couplings compete.", "A coupling's neighbours are the number of such pairs that an atom of its first site has, on average.", "With a U the couplings and magnons may still be too strong. Classical spins order too low, which can hide that in the temperature.", "The remaining notes are on the crystal's structure and ground state.", "In our tests on oxides, the gap in r²SCAN with a U missed measured ones by 0.5 eV on average, and was about as often too wide as too narrow.", "r²SCAN+U+rVV10 can choose the wrong magnetic order, or give one to a crystal that really has none."], "caution": "Some of these results are doubtful; see the notes after them.", "values": {"curie_temperature_K": null, "mean_field_temperature_K": null, "curie_weiss_temperature_K": 117, "model_keeps_the_order": null, "magnon_bandwidth_meV": null, "mean_spins_with_what_they_induce_μB": {"Co": 1.0, "Mn": 3.0}, "chief_couplings": [{"pair": "Co–Mn", "distance_Å": 2.85, "neighbours": 6, "J_meV": 2.51}, {"pair": "Mn–Mn", "distance_Å": 2.85, "neighbours": 4, "J_meV": 7.07}, {"pair": "Co–Co", "distance_Å": 5.5, "neighbours": 6, "J_meV": -1.37}]}, "structure": {"cell": {"a": 5.702, "c": 13.215}, "sites": [["Co", "3a", 0, 0, 0], ["Mn", "9e", 0.5, 0, 0], ["O", "6c", 0, 0, 0.2617], ["O", "18h", 0.1654, 0.8346, 0.0713]], "relaxed_in": "r²SCAN+U+rVV10 (U = 2.3 eV on Co and 1.7 eV on Mn)", "starting_structure": "a calculated one from the Alexandria database"}, "ground_state": {"method": "r²SCAN+U+rVV10", "program": "dft", "energy_above_hull_meV_per_atom": 110, "magnetic_order": "ferromagnetic", "kind_of_order_is_decided_in_this_method": false}, "notes_on_the_results": {"notes": ["The couplings are from the energies of collinear orders, with the relaxed crystal held. 24 runs were made, in cells of up to 24 atoms, of which 6 are left out, for moments that changed their sizes or directions. The k-meshes have 36 to 80 points.", "They are fitted to E = −Σ J e·e over pairs of unit vectors, so a positive J favours parallel spins. There are 7 couplings, out to 5.5 Å, which take in those of longer bonds. Of the couplings, 4 are too small to tell from none, and taken as none. The fit has no separate term for 2 bonds within that reach, the shortest at 5.50 Å, so their couplings are either missing or taken in by others. The fit misses the energies by 1.2 meV per spin, where those energies span 22 meV per spin. So large a misfit could hide weak couplings that matter, so the results are rough.", "All of one atom's couplings add up to: Co +6.81, Mn +33.3 meV.", "Cooled in UppASD, the model ends in another collinear order, 2.1 meV per spin below this order. That gain is 13.4% of the cooled state's energy. In that state the Co–Co pairs at 5.50 Å that are parallel in this order have a mean cosine of −1.00. The gain is under twice what the fit misses its own energies by, so it doesn't show which state is really lower.", "In a classical Monte Carlo (UppASD) the cooled state orders at 77 K, against 122 K in mean field. Since that state isn't the collinear order that was calculated, neither of its temperatures is given as a value.", "With the same couplings, quantum spins that all had one S would have mean-field and Curie–Weiss temperatures (S + 1)/S times as large as these classical ones. But the model's moments differ in size, and if the real spins do too, no such factor holds.", "The remaining notes are on the crystal's structure and ground state.", "Another structure of this formula, one from the Materials Project in space group P6_3mc, lies 9 meV per atom below the crystal.", "The magnetic order is undecided, since the lowest states are too close to rank with confidence.", "The gap depends on the order: in r²SCAN+U+rVV10 and on the same k-points, another state, with opposed spins and no net moment, has a gap that is 0.27 eV wider."]}, "run_times": {"this_property": ["r²SCAN+U+rVV10 single point, 8 runs (spin-polarised): from 10 s (12 atoms, 80 k-points) to 18 s (24 atoms, 49 k-points) on 4 vCPUs (AMD EPYC), summing to 1.9 min.", "r²SCAN+U+rVV10 single point, 16 runs (24 atoms, spin-polarised): from 9 s (49 k-points) to 25 s (48 k-points) on 16 vCPUs (AMD EPYC), summing to 3.8 min.", "UppASD, classical Heisenberg Monte Carlo temperature scan with the model's ground state (4 spins and 15 couplings per cell, supercells of some thousands of spins): 28 s on 16 vCPUs (AMD EPYC).", "Together these used 76 vCPU-minutes."]}}